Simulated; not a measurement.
{"formula": "Mg6MnO8", "space_group": "Fm-3m", "property": "surface energy and band edges", "of": {"face": "(1 0 0)", "terminations": ["O, with Mg4O2 at 0.18 Å beneath it as cut", "Mg2MnO4, with O at 1.91 Å beneath it as cut"]}, "method": {"name": "r²SCAN+U (U = 1.7 eV on Mn) on a slab, with HSE06 for the band edges that are marked so", "program": "dft", "known_error": "Magnets with a gap are untested, and on ten faces of other crystals ionisation energies were on average 0.8 eV too low in r²SCAN and 0.4 eV off in HSE06, and up to 1.7 and 1.1 too low. No slab in those tests had a U."}, "notes": ["The slab was started in the crystal's magnetic order, and no other was tried at the face.", "The band edges are the crystal's own, and leave out the face's states in the gap, which either side may hold.", "The moments are sizes, for each element's outermost atoms, however deep those lie. Each is within a sphere whose radius is about 0.4 of its atom's shortest bond, so a change in that bond at the face changes the value by that alone.", "The cut breaks 17.1 Mg–O (2.09 to 2.10 Å) and 2.9 Mn–O (1.91 Å) bonds per nm², for the two new faces together.", "The slab's two sides differ, so its energy and stress are their means, and any pair of numbers is in the order of the terminations.", "With a U, the d or f electrons at a face may have several states, and no other was sought.", "The slab is bare and stoichiometric. A learned potential (PET-OMat) chose its cut and starting positions, from which r²SCAN+U relaxed it, with its middle held. A reconstruction may have been missed.", "The remaining notes are on the crystal's structure and ground state.", "In our tests on oxides, the gap in r²SCAN with a U missed measured ones by 0.5 eV on average, and was about as often too wide as too narrow.", "r²SCAN+U can choose the wrong magnetic order, or give one to a crystal that really has none."], "structure": {"cell": {"a": 8.368}, "sites": [["Mg", "24d", 0, 0.25, 0.25], ["Mn", "4a", 0, 0, 0], ["O", "8c", 0.25, 0.25, 0.25], ["O", "24e", 0.2287, 0, 0]], "relaxed_in": "r²SCAN+U (U = 1.7 eV on Mn)", "starting_structure": "a calculated one from the Open Quantum Materials Database", "slab": {"atoms": 90, "thickness_A": 25.1, "surface_cell": {"a": 5.92, "b": 5.92, "gamma": 90.0}}}, "values": {"mean_surface_energy_J_per_m2": 1.15, "ionisation_energy_eV": [5.92, 6.2], "electron_affinity_eV": [2.64, 2.92], "ionisation_energy_hse06_eV": [6.57, 6.87], "electron_affinity_hse06_eV": [2.15, 2.45], "filled_surface_states_above_valence_top_eV": 0.39, "empty_surface_states_below_conduction_bottom_eV": 0.71, "mean_tensile_surface_stress_averaged_over_directions_N_per_m": 2.4, "outer_atoms_move_out_from_slab_middle_A": [{"O": 0.08}, {"Mg": 0.02, "Mn": -0.13, "O": -0.01}], "moment_within_spheres_of_topmost_atoms_μB": [{"Mn": 2.65}, {"Mn": 2.57}], "their_moment_within_spheres_in_the_crystal_μB": [{"Mn": 2.65}, {"Mn": 2.65}]}, "ground_state": {"method": "r²SCAN+U", "program": "dft", "energy_above_hull_meV_per_atom": 0, "magnetic_order": "antiferromagnetic"}, "run_times": {"this_property": ["The learned potential PET-OMat, first guess at the structure, which DFT may not use (30 atoms): 7 s on 4 vCPUs (Intel Xeon).", "The learned potential PET-OMat, screening and relaxations of candidate slabs, 2 runs: 98 s (at most 96 atoms, 5 faces) and 2.5 min (at most 200 atoms, 2 faces) on 16 vCPUs (Intel Xeon).", "r²SCAN+U single point, 4 runs (spin-polarised, cell with vacuum): from 20 s (60 atoms, 9 k-points) to 71 s (90 atoms, 16 k-points) on 16 vCPUs (AMD EPYC), summing to 2.8 min.", "r²SCAN+U single point (30 atoms, 48 k-points, spin-polarised): 20 s on 4 vCPUs (AMD EPYC).", "r²SCAN+U relaxation in a fixed cell, 2 runs (9 k-points, spin-polarised, cell with vacuum, 4 steps): 24 s (60 atoms) and 37 s (90 atoms) on 16 vCPUs (AMD EPYC).", "r²SCAN+U single point with band energies (90 atoms, 16 k-points, bands at 17 k-points, spin-polarised, cell with vacuum): 2.0 min on 16 vCPUs (AMD EPYC).", "r²SCAN+U single point with band energies (30 atoms, 32 k-points, bands at 1 k-point, spin-polarised): 18 s on 4 vCPUs (AMD EPYC).", "HSE06 single point with band energies (30 atoms, 32 k-points, bands at 1 k-point, spin-polarised): 1.8 min on 16 vCPUs (Intel Xeon).", "HSE06 single point (60 atoms, 9 k-points, spin-polarised, cell with vacuum): 39 min on 16 vCPUs (AMD EPYC).", "Together these used 14 vCPU-hours."]}}